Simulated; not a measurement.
{"series": "A free film of polar orthorhombic (Pca2₁) HfO2 with (111) faces, 3 layers of cations thick, at its crystal's own lattice, with both faces ended alike", "what_changes": "the ending", "about": "These values are gathered from the members' own records, and the series may have further members that aren't given here. A pair of members is compared in the methods that have both. The methods disagree on it if two put it in opposite orders, each by more than any stated margin, and it's otherwise too close to tell if one is within that margin. Signs are counted likewise. A percentage is null where the mean size is within the margin. Agreement between methods doesn't show that they're right.", "quantities": [{"quantity": "the film's gap, in eV", "methods_and_checks": [{"for": ["bare"], "about": "Single points, in VASP unless another code is named, on r²SCAN+rVV10 structures that the learned potential PET-MAD searched, at 0 K with static nuclei. One-shot HSE06 is HSE06's energy and levels on r²SCAN+rVV10's orbitals, without self-consistency. The crystals' ionisation energies in HSE06, one-shot or self-consistent, against 9 from photoemission on oxides and GaN: 7% off on average (our mark is 10%), and 3 are too large in size; the changes between them are 71% off (mark 50%), and 24 of 27 go the right way. This missed our marks. A search with twice the effort, from another seed, found a lower form, by over 0.02 J/m², in 0 of 40 bare films that keep their phase. The largest gain was 0.00 J/m², or 0% of their mean surface energy. The records give the forms so found, but a film with no such start may have missed as much. One-shot gaps are wider than self-consistent ones by 10% in TiO2, 32% in CeO2, and within 5% of them in our other compounds that had both."}, {"for": ["4 × (H2O taken up) on each face"], "about": "Single points, in VASP unless another code is named, on r²SCAN+rVV10 structures that the learned potential PET-MAD searched, at 0 K with static nuclei. One-shot HSE06 is HSE06's energy and levels on r²SCAN+rVV10's orbitals, without self-consistency. The crystals' ionisation energies in HSE06, one-shot or self-consistent, against 9 from photoemission on oxides and GaN: 7% off on average (our mark is 10%), and 3 are too large in size; the changes between them are 71% off (mark 50%), and 24 of 27 go the right way. This missed our marks. A search with twice the effort, from another seed, found a lower form, by over 0.02 J/m², in 3 of 34 films with an ending or moved ions that keep their phase. The largest gain was 0.09 J/m², or 8% of their mean surface energy. The records give the forms so found, but a film with no such start may have missed as much. With hydrogen on the faces, the levels depend on which of several nearly tied arrangements is lowest. In 33 of our first 94 watered films with several forms, those within 0.1 eV of each other differed by over 0.5 eV in the vacuum's step, and by up to 1.9 eV, or 30% of an ionisation energy. One-shot gaps are wider than self-consistent ones by 10% in TiO2, 32% in CeO2, and within 5% of them in our other compounds that had both."}, {"for": ["4 × (O replaced by 2 F) on each face"], "about": "Single points, in VASP unless another code is named, on r²SCAN+rVV10 structures that the learned potential PET-MAD searched, at 0 K with static nuclei. One-shot HSE06 is HSE06's energy and levels on r²SCAN+rVV10's orbitals, without self-consistency. The crystals' ionisation energies in HSE06, one-shot or self-consistent, against 9 from photoemission on oxides and GaN: 7% off on average (our mark is 10%), and 3 are too large in size; the changes between them are 71% off (mark 50%), and 24 of 27 go the right way. This missed our marks. A search with twice the effort, from another seed, found a lower form, by over 0.02 J/m², in 3 of 34 films with an ending or moved ions that keep their phase. The largest gain was 0.09 J/m², or 8% of their mean surface energy. The records give the forms so found, but a film with no such start may have missed as much. One-shot gaps are wider than self-consistent ones by 10% in TiO2, 32% in CeO2, and within 5% of them in our other compounds that had both."}], "members": [{"member": "bare", "note": "Its faces have over 11 μC/cm² of uncancelled charge.", "r²SCAN+rVV10": 3.84, "one-shot HSE06": 5.01, "HSE06": 4.82}, {"member": "4 × (H2O taken up) on each face", "note": "Its faces have over 11 μC/cm² of uncancelled charge. Some of its molecules are on no cation, and its levels depend on how those are turned, so they aren't compared."}, {"member": "4 × (O replaced by 2 F) on each face", "note": "A film that we count as having left this phase is 0.04 J/m² lower in r²SCAN+rVV10. Its faces have over 11 μC/cm² of uncancelled charge. It may be partway to the tetragonal (P4₂/nmc) phase, whose crystal, turned and evenly strained, fits its middle better than its own does: the atoms are a root-mean-square 0.27 Å off, against 0.29. It was cut through a plane of cations, which left at least one face grooved or stepped, with its outer plane only partly filled. Its layers here are equal groups of cations in order of their heights as cut, and one may span two planes. It's so thin that our marks say little about its phase. It lies on another cut of the crystal than the one that breaks the fewest bonds, on which it ended higher or left its phase. Like films may lie on either cut, and a difference between them can be mainly due to that. The bare film that its change counts from lies on another cut of the crystal, so that change includes rearranging the film from one cut to the other.", "r²SCAN+rVV10": 5.43, "one-shot HSE06": 6.7, "HSE06": 6.6}], "agreement": {"margin": 0.05, "all methods": {"on_each_member's_sign": {"agree": 2, "disagree": 0}, "on_each_pair's_order": {"agree": 1, "disagree": 0}}, "one-shot HSE06 against r²SCAN+rVV10": {"on_each_member's_sign": {"agree": 2, "disagree": 0}, "on_each_pair's_order": {"agree": 1, "disagree": 0}, "mean_difference": 1.22, "mean_absolute_difference_as_percent_of_the_mean_size": 26.3, "mean_absolute_difference_in_changes_between_members_as_percent_of_their_mean_size": 6.3}, "HSE06 against r²SCAN+rVV10": {"on_each_member's_sign": {"agree": 2, "disagree": 0}, "on_each_pair's_order": {"agree": 1, "disagree": 0}, "mean_difference": 1.08, "mean_absolute_difference_as_percent_of_the_mean_size": 23.2, "mean_absolute_difference_in_changes_between_members_as_percent_of_their_mean_size": 11.9}}}, {"quantity": "the vacuum's level beside the polarisation's negative face, over that beside its positive one, in eV", "methods_and_checks": [{"for": ["bare"], "about": "Single points, in VASP unless another code is named, on r²SCAN+rVV10 structures that the learned potential PET-MAD searched, at 0 K with static nuclei. One-shot HSE06 is HSE06's energy and levels on r²SCAN+rVV10's orbitals, without self-consistency. It hasn't been checked against measurements. A search with twice the effort, from another seed, found a lower form, by over 0.02 J/m², in 0 of 40 bare films that keep their phase. The largest gain was 0.00 J/m², or 0% of their mean surface energy. The records give the forms so found, but a film with no such start may have missed as much."}, {"for": ["4 × (O replaced by 2 F) on each face"], "about": "Single points, in VASP unless another code is named, on r²SCAN+rVV10 structures that the learned potential PET-MAD searched, at 0 K with static nuclei. One-shot HSE06 is HSE06's energy and levels on r²SCAN+rVV10's orbitals, without self-consistency. It hasn't been checked against measurements. A search with twice the effort, from another seed, found a lower form, by over 0.02 J/m², in 3 of 34 films with an ending or moved ions that keep their phase. The largest gain was 0.09 J/m², or 8% of their mean surface energy. The records give the forms so found, but a film with no such start may have missed as much."}], "members": [{"member": "bare", "note": "Its faces have over 11 μC/cm² of uncancelled charge.", "r²SCAN+rVV10": 1.19, "r²SCAN": 1.19, "PBEsol": 1.08, "LDA": 1.08}, {"member": "4 × (O replaced by 2 F) on each face", "note": "A film that we count as having left this phase is 0.04 J/m² lower in r²SCAN+rVV10. Its faces have over 11 μC/cm² of uncancelled charge. It may be partway to the tetragonal (P4₂/nmc) phase, whose crystal, turned and evenly strained, fits its middle better than its own does: the atoms are a root-mean-square 0.27 Å off, against 0.29. It was cut through a plane of cations, which left at least one face grooved or stepped, with its outer plane only partly filled. Its layers here are equal groups of cations in order of their heights as cut, and one may span two planes. It's so thin that our marks say little about its phase. It lies on another cut of the crystal than the one that breaks the fewest bonds, on which it ended higher or left its phase. Like films may lie on either cut, and a difference between them can be mainly due to that. The bare film that its change counts from lies on another cut of the crystal, so that change includes rearranging the film from one cut to the other.", "r²SCAN+rVV10": 0.43, "r²SCAN": 0.43, "PBEsol": 0.39, "LDA": 0.39}], "agreement": {"margin": 0.05, "all methods": {"on_each_member's_sign": {"agree": 2, "disagree": 0}, "on_each_pair's_order": {"agree": 1, "disagree": 0}}, "r²SCAN against r²SCAN+rVV10": {"on_each_member's_sign": {"agree": 2, "disagree": 0}, "on_each_pair's_order": {"agree": 1, "disagree": 0}, "mean_difference": 0.0, "mean_absolute_difference_as_percent_of_the_mean_size": 0.0, "mean_absolute_difference_in_changes_between_members_as_percent_of_their_mean_size": 0.0}, "PBEsol against r²SCAN+rVV10": {"on_each_member's_sign": {"agree": 2, "disagree": 0}, "on_each_pair's_order": {"agree": 1, "disagree": 0}, "mean_difference": -0.075, "mean_absolute_difference_as_percent_of_the_mean_size": 9.3, "mean_absolute_difference_in_changes_between_members_as_percent_of_their_mean_size": 9.2}, "LDA against r²SCAN+rVV10": {"on_each_member's_sign": {"agree": 2, "disagree": 0}, "on_each_pair's_order": {"agree": 1, "disagree": 0}, "mean_difference": -0.075, "mean_absolute_difference_as_percent_of_the_mean_size": 9.3, "mean_absolute_difference_in_changes_between_members_as_percent_of_their_mean_size": 9.2}}}, {"quantity": "the polar shift in the film's middle, as a percentage of the crystal's", "methods_and_checks": [{"for": ["bare"], "about": "Single points, in VASP unless another code is named, on r²SCAN+rVV10 structures that the learned potential PET-MAD searched, at 0 K with static nuclei. One-shot HSE06 is HSE06's energy and levels on r²SCAN+rVV10's orbitals, without self-consistency. It hasn't been checked against measurements. A search with twice the effort, from another seed, found a lower form, by over 0.02 J/m², in 0 of 40 bare films that keep their phase. The largest gain was 0.00 J/m², or 0% of their mean surface energy. The records give the forms so found, but a film with no such start may have missed as much."}, {"for": ["4 × (H2O taken up) on each face"], "about": "Single points, in VASP unless another code is named, on r²SCAN+rVV10 structures that the learned potential PET-MAD searched, at 0 K with static nuclei. One-shot HSE06 is HSE06's energy and levels on r²SCAN+rVV10's orbitals, without self-consistency. It hasn't been checked against measurements. A search with twice the effort, from another seed, found a lower form, by over 0.02 J/m², in 3 of 34 films with an ending or moved ions that keep their phase. The largest gain was 0.09 J/m², or 8% of their mean surface energy. The records give the forms so found, but a film with no such start may have missed as much. With hydrogen on the faces, the levels depend on which of several nearly tied arrangements is lowest. In 33 of our first 94 watered films with several forms, those within 0.1 eV of each other differed by over 0.5 eV in the vacuum's step, and by up to 1.9 eV, or 30% of an ionisation energy."}, {"for": ["4 × (O replaced by 2 F) on each face"], "about": "Single points, in VASP unless another code is named, on r²SCAN+rVV10 structures that the learned potential PET-MAD searched, at 0 K with static nuclei. One-shot HSE06 is HSE06's energy and levels on r²SCAN+rVV10's orbitals, without self-consistency. It hasn't been checked against measurements. A search with twice the effort, from another seed, found a lower form, by over 0.02 J/m², in 3 of 34 films with an ending or moved ions that keep their phase. The largest gain was 0.09 J/m², or 8% of their mean surface energy. The records give the forms so found, but a film with no such start may have missed as much."}], "members": [{"member": "bare", "note": "Its faces have over 11 μC/cm² of uncancelled charge.", "r²SCAN+rVV10": 76.0}, {"member": "4 × (H2O taken up) on each face", "note": "Its faces have over 11 μC/cm² of uncancelled charge. Some of its molecules are on no cation, and its levels depend on how those are turned, so they aren't compared.", "r²SCAN+rVV10": 71.0}, {"member": "4 × (O replaced by 2 F) on each face", "note": "A film that we count as having left this phase is 0.04 J/m² lower in r²SCAN+rVV10. Its faces have over 11 μC/cm² of uncancelled charge. It may be partway to the tetragonal (P4₂/nmc) phase, whose crystal, turned and evenly strained, fits its middle better than its own does: the atoms are a root-mean-square 0.27 Å off, against 0.29. It was cut through a plane of cations, which left at least one face grooved or stepped, with its outer plane only partly filled. Its layers here are equal groups of cations in order of their heights as cut, and one may span two planes. It's so thin that our marks say little about its phase. It lies on another cut of the crystal than the one that breaks the fewest bonds, on which it ended higher or left its phase. Like films may lie on either cut, and a difference between them can be mainly due to that. The bare film that its change counts from lies on another cut of the crystal, so that change includes rearranging the film from one cut to the other.", "r²SCAN+rVV10": 48.0}]}]}